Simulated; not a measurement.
{"formula": "Nb5Ge3", "space_group": "I4/mcm", "property": "a calculation that gave no result", "of": {"calculation": "a search for hops in a learned potential", "settings": {"ion": "Nb", "by": "vacancy"}}, "method": {"name": "a search for hops in a learned potential, for the crystal as relaxed in r²SCAN", "program": "UPET 0.3.1, and the DFT code"}, "caution": "The crystal's structure or ground state is in some doubt; see the notes after the results.", "structure": {"cell": {"a": 10.188, "c": 5.138}, "sites": [["Nb", "4b", 0, 0.5, 0.25], ["Nb", "16k", 0.0758, 0.2222, 0], ["Ge", "4a", 0, 0, 0.25], ["Ge", "8h", 0.1654, 0.6654, 0]], "relaxed_in": "r²SCAN", "starting_structure": "a calculated one from the Materials Project"}, "ground_state": {"method": "r²SCAN", "program": "dft", "energy_above_hull_meV_per_atom": 13, "magnetic_order": "none"}, "notes_on_the_results": {"notes": ["No barrier is given for Nb by vacancies in all three directions, since the lowest path that was found between Nb's own sites needs a hop of 3.32 Å, while Ge's lie 2.70 Å from them, so that a cycle of jumps through those, which isn't tried, may be lower. So DFT had no sound path to calculate. The search ran in the learned potential PET-MAD, in a supercell of 48 atoms that repeats every 10.2 Å, with the crystal's lattice held. The vacancy and its saddles were then relaxed again in a cell of 288 atoms (17.9 Å), whose energies are given. The vacancy is lowest at Nb1. It is 0.17 eV higher at Nb2. Energies are counted from the vacancy's lowest form. The vacancy's lowest hops are one from Nb1 to Nb1, of 2.57 Å along c, with its saddle at 1.26 eV; one from Nb2 to Nb2, of 2.91 Å along ⟨110⟩, at 1.90 eV; one from Nb2 to Nb2, of 3.00 Å in the ac plane, at 2.54 eV; one from Nb1 to Nb2, of 3.20 Å, at 3.16 eV; one from Nb2 to Nb2, of 3.32 Å, at 3.70 eV. Of 8 candidate hops, 5 were followed to a saddle. The search dropped 2 of the 8 beforehand, for lying over about 5 eV halfway or for sliding to another resting place. As the potential relaxes them, without DFT, the hops that it followed to a saddle cross the crystal in all three directions at 3.70 eV, which fails a check and may be far off. That figure doesn't count as a value. Every barrier, place, length and energy here, but the perfect crystal's, comes from structures that the learned potential relaxed and DFT didn't. In the supercell the potential has 1.35 eV for the saddle that limits its own easiest path, and on the same structures, with no atom moved, a second potential, PET-OMat, has 1.50 eV.", "The remaining notes are on the crystal's structure and ground state.", "The crystal lies 13 meV per atom above another structure of this formula, one from Alexandria in space group I4/mcm too but with its atoms arranged differently."]}, "run_times": {"this_calculation": ["The learned potential PET-MAD, relaxations and nudged elastic bands for a vacancy's hops, then single points of the smaller cell in PET-OMat (47 atoms, at least 5 paths, minima and saddles relaxed again with 287 atoms): 3.8 min on 16 vCPUs (AMD EPYC)."]}}